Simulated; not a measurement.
{"formula": "HgCd4S5", "space_group": "R3m", "property": "lattice thermal conductivity", "of": {"temperature_K": 600}, "method": {"name": "the phonons' Boltzmann equation with three-phonon, four-phonon and isotope scattering, and wave-like tunnelling between branches, on forces from r²SCAN+rVV10", "program": "The DFT code, phono3py 4.13 and FourPhonon 1.3, with our own scripts for the force constants", "known_error": "In our tests near 300 K, some in PBEsol, crystals that were too anharmonic for this method or had imaginary modes came out at 0.3 to 4 times the measured value."}, "notes": ["Hg and Cd are ordered here on sites with like surroundings, over which a real sample may mix them at random. The conductivity is the ordered model's. Scattering by disorder is left out, so the disordered alloy's may be several times lower, above all where it mixes unlike masses.", "An element's sites are numbered in the order in which the structure lists them.", "Wavevectors q are in the reciprocal axes of the conventional cell.", "The values leave out spin–orbit coupling.", "The remaining notes are on the crystal's structure and ground state.", "Without spin–orbit coupling, a narrow gap in r²SCAN+rVV10 of a compound of Sb, Te, Hg or Tl can be too wide as well as too narrow."], "caution": "Some of these results are doubtful; see the notes after them.", "structure": {"cell": {"a": 4.144, "c": 50.699}, "sites": [["Hg", "3a", 0, 0, 0], ["Cd", "3a", 0, 0, 0.1997], ["Cd", "3a", 0, 0, 0.3999], ["Cd", "3a", 0, 0, 0.5995], ["Cd", "3a", 0, 0, 0.7999], ["S", "3a", 0, 0, 0.0503], ["S", "3a", 0, 0, 0.2497], ["S", "3a", 0, 0, 0.45], ["S", "3a", 0, 0, 0.6494], ["S", "3a", 0, 0, 0.8499]], "relaxed_in": "r²SCAN+rVV10", "starting_structure": "a calculated one from the Alexandria database"}, "values": {"conductivity_W_per_m_K": null}, "ground_state": {"method": "r²SCAN+rVV10", "program": "dft", "energy_above_hull_meV_per_atom": 12, "magnetic_order": "none"}, "notes_on_the_results": {"notes": ["The conductivity isn't settled, since in displacements as large as thermal motion's at 600 K the cubic forces are 34.7% of the harmonic ones, and we trust force constants of the lattice at rest only up to 30%. The fitted force constants give no imaginary phonon.", "Its phonons' widths are on average 10.0% of their frequencies, where we trust this perturbation theory only up to 8%. Without four-phonon scattering, whose calculated rates are unsure once they are so high, the mean width would be 3.7%. The solution itself came to 0.87 W/(m K), as a mean over directions. That and the figures below may be far off, and count as no values. In our tests, crystals that were too anharmonic mostly came out at 0.4 to 0.9 times their measured conductivities, but CuI at 4 times. The force constants were fitted to the forces in 142 randomly displaced supercells, with Born charges found by perturbation theory with r²SCAN.", "By direction, the solution came to 1.04 W/(m K) in the plane of a and b, and 0.52 along c.", "The heat capacity is 1.62 MJ/(m³ K). In displacements as large as classical thermal motion's, the cubic forces are 35% of the harmonic ones. The strongest bonds set that figure, which says little of a loosely held atom. Over all the modes, most of which carry little heat, the phonons' widths are on average 10.0% of their frequencies, and would be 3.7% without four-phonon scattering. Four-phonon collisions make 47% of the scattering of those that carry the heat.", "Half of the heat is carried by phonons below 53 cm⁻¹, and nine tenths below 119, in a spectrum that reaches 299 and whose widest gap runs from 145 to 196. Half is carried by free paths of over 4.4 nm, in modes that hold 3.4% of the heat capacity. Half is carried by phonons that are faster than 1.5 km/s, and half by those that live longer than 3.2 ps. These medians follow whichever modes still carry the heat, so more scattering can raise them. Those figures are of the mean over directions. In the worst one, half of the heat is carried by modes that hold 0.18% of the heat capacity, and the carriers' velocities have a median component that way of 1.3 km/s, and their lifetimes a median of 6.0 ps. In the best, those are 2.9%, 1.1 km/s and 3.1 ps.", "By frequency, in steps of 20 cm⁻¹ from zero, the shares of the heat are 12, 18, 31, 17, 6, 6 and 6%, with 3% above 140. By branch, counted from the lowest at each wavevector, the first 6 carry 5, 9, 2, 6, 7 and 4%, and the other 24 together 67%.", "These are the 8 modes with the largest shares of the heat on this mesh of 867 wavevectors, each with its number of equivalent wavevectors, its frequency, speed and lifetime, and their joint share: branch 1 at q = (1/17, 0, 0), ×6, 9 cm⁻¹, 1.9 km/s, 30 ps, 2.8%; branch 2 at q = (1/17, 0, 0), ×6, 9 cm⁻¹, 1.6 km/s, 36 ps, 2.6%; branch 7 at q = (0, 0, 1), a wave that triples the cell, ×2, 28 cm⁻¹, 4.0 km/s, 11 ps, 2.4%; branch 7 at q = (0, 1/17, 1), ×6, 34 cm⁻¹, 3.6 km/s, 4.4 ps, 1.6%; branch 2 at q = (2/17, 0, 0), ×6, 17 cm⁻¹, 1.7 km/s, 24 ps, 1.5%; branch 10 at q = (1/17, 1/17, 1), ×12, 46 cm⁻¹, 3.0 km/s, 3.6 ps, 1.4%; branch 11 at q = (2/17, 1/17, 1), ×12, 61 cm⁻¹, 3.2 km/s, 3.6 ps, 1.4%; branch 11 at q = (1/17, 2/17, 1), ×12, 64 cm⁻¹, 3.3 km/s, 3.2 ps, 1.3%. The modes nearest Γ also stand for the longer waves that the mesh misses, so their shares, and those of the lowest frequencies, depend on the mesh. The four-phonon rates are sampled at random, so the lifetime and share of a mode that is scattered mostly that way can be far off.", "It would be 99% higher without four-phonon scattering, 1% higher with one isotope of each element, and 1% lower by relaxation times, which treat every collision as resisting the flow. The rise without four-phonon scattering is more than those collisions' share suggests, partly since it rests on modes with little other scattering, which are sampled coarsely. Tunnelling between modes gives 20% of it, or 0.18 W/(m K), which is left out of the shares of the heat above. Our own correction for the longest sound waves, which phono3py's mesh samples poorly, gives 5% of the conductivity. In grains of 100 nm, whose walls scatter every phonon, it is 0.81 W/(m K), or 93% as much. Of the heat in those grains, tunnelling aside, half is carried below 55 cm⁻¹ and nine tenths below 120, and the lowest three branches carry 12%. With the bulk crystal's tunnelling, the conductivity within such a grain is 0.98 W/(m K) along a, 0.98 along b and 0.46 along c. Tunnelling isn't calculated again for the mean values without four-phonon scattering, with one isotope of each element and in grains, but is held at 0.18 W/(m K).", "By the fitted force constants, the lowest optical mode at Γ is 20 cm⁻¹, moving the atoms mostly perpendicular to c, with 62% of its kinetic energy on Hg, 26% on Cd (12% on Cd4) and 12% on S; and the lowest mode of the waves that double the cell, at q = (0, 0, 3/2), is 13 cm⁻¹, moving the atoms mostly perpendicular to c, with 59% of its kinetic energy on Hg, 26% on Cd (16% on Cd3) and 15% on S. Under 40 cm⁻¹ the fit can be off by tens of cm⁻¹, and can hide a weak instability.", "At 600 K its phonons are strongly damped. Heat then also shifts their frequencies, which is left out, and can change the value by a third or more.", "A separate calculation of its harmonic spectrum, by frozen waves, found no imaginary mode at its own wavevectors."]}, "run_times": {"this_property": ["Drawing of randomly displaced supercells: 2 s on 4 vCPUs (AMD EPYC).", "r²SCAN+rVV10 single point, 124 runs: from 7 s (30 atoms, 9 k-points) to 40 s (50 atoms, 24 k-points) on 16 vCPUs, summing to 25 min.", "r²SCAN+rVV10 single point, 22 runs: from 14 s to 29 s (both of those: 30 atoms, 8 k-points) on 4 vCPUs (AMD EPYC), summing to 7.3 min.", "r²SCAN DFPT permittivity and Born charges with their ground state (10 atoms, 121 k-points, 1,323-point k-mesh for the density and further k-points of its own for the field's response): 2.7 min on 16 vCPUs (Intel Xeon).", "phono3py and FourPhonon, phonon Boltzmann transport with three-phonon scattering and randomly sampled four-phonon processes, after a fit of force constants to given forces (10 atoms, 867 three-phonon q-points): 2.9 min on 16 vCPUs (AMD EPYC).", "Together these used 8.5 vCPU-hours."]}}